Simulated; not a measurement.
{"material": "amorphous Hf₆₁La₃₉ oxide", "family": "amorphous high-κ oxides", "design": {"base": "Hf", "second": "La", "second_percent": 39, "third": null, "third_percent": 0, "fourth": null, "fourth_percent": 0, "nitrogen": 0}, "nominal_atomic_percent": {"Hf": 21.75, "La": 13.9, "O": 64.35}, "method": "One cell of this glass, which learned potentials quenched from the melt and DFT then relaxed. One cell's values scatter about the glass's. Springs kept the hot anions from pairing. So fast a quench leaves more disorder than a real glass has, and the composition may really crystallise or unmix. VASP then calculated the cells in r²SCAN+rVV10 at one k-point, without spin. A cell counts as relaxed if no force is over 0.15 eV/Å. A learned potential proposes how the ions follow a strain or a field, and directions in which it slides are pinned. That can leave one cell's modulus a fifth too high. The moduli are Voigt's averages, an upper bound. Neighbours are counted within 1.32 times the cation's usual distance to its three nearest anions, and their means are over the cations. The mean bond length averages each kind of bond's median. The formation energy is from the elements' crystals and molecules, whose runs had their own cutoff and k-meshes, with no correction. The electrons' responses are plain r²SCAN's. The spectrum is of independent electrons on a finer mesh, with the empty bands raised by HSE06's shift. Tauc's line is fitted where α is 30,000 to 200,000 per cm, and no gap is given where it ends well below the cells' lowest transitions. The index is at 633 nm, from ε∞ in a finite field, with that spectrum's dispersion.", "check_against_measurements": {"summary": "Against measurements on dense films and bulk glasses of oxides and oxynitrides, this method's mean error, and its root-mean-square error in a change, were: density 1% low and 5% (45 cases); Young's modulus 18% low and 21% (29 cases); index 1% high and 3% (34 cases); dielectric constant κ 3% low and 37% (76 cases); Tauc gap 13% low and 23% (31 cases, and 1 with no value). Over amorphous materials of all sorts, they were 1% high and 2% for 50 bond lengths, and 1% high and 13% for 53 coordination numbers. No formation energy or thermal conductivity was compared.", "properties": {"density": {"bar": "met", "least_change_taken_as_resolved": "12%"}, "Young's modulus": {"bar": "missed, with an error in a change of 21% (23% among films), against a bar of 11% and 64% for predicting no change", "least_change_taken_as_resolved": "26%"}, "refractive index": {"bar": "missed, with an error in a change of 4.1% among films, against a bar of 3.5% and 19% for predicting no change", "least_change_taken_as_resolved": "7%"}, "dielectric constant κ": {"bar": "missed, with an error in a change of 37% (45% among films), against a bar of 15% and 90% for predicting no change", "least_change_taken_as_resolved": "57%"}, "Tauc gap": {"bar": "missed, with an error in a change of 23%, against a bar of 9% and 39% for predicting no change", "least_change_taken_as_resolved": "26%"}, "mean bond length": {"bar": "missed, with an error in a change of 2.7% among films, against a bar of 2% and 22% for predicting no change", "least_change_taken_as_resolved": "4%"}, "mean coordination number": {"bar": "missed, with an error in a change of 13% (15% among films), against a bar of 10% and 69% for predicting no change", "least_change_taken_as_resolved": "17%"}}}, "known_limit": "In the comparison with measurements, five of nine films with much La or Zr had a calculated κ of 1.6 to 1.8 times the measured one, though two of LaLuO₃ had a third too little. So a rise in κ that comes from adding either may not be real.", "atoms_in_the_cell": {"Hf": 22, "La": 14, "O": 65}, "density_g_per_cm3": 8.128, "youngs_modulus_gpa": 107.256, "mean_coordination": 6.5, "mean_bond_length_angstrom": 2.27, "formation_energy_ev_per_atom": -3.754, "static_dielectric_constant": 23.058, "refractive_index": 2.076, "tauc_gap_ev": 5.489, "bulk_modulus_gpa": 96.8, "shear_modulus_gpa": 40.772, "electronic_dielectric_constant": 4.186, "hse06_gap_between_levels_at_gamma_ev": 5.284, "failures": [], "structure_from_the_learned_potential": {"cubic_cell_side_angstrom": 11.269, "positions_angstrom": {"Hf": [[1.109, 0.558, 5.891], [2.708, 7.986, 0.119], [2.176, 9.686, 2.974], [0.208, 6.433, 1.708], [5.967, 5.969, 5.374], [5.578, 9.576, 11.022], [5.163, 11.084, 3.368], [5.667, 7.753, 2.588], [5.684, 0.361, 7.452], [10.578, 3.138, 6.276], [8.111, 10.843, 9.57], [5.975, 1.826, 10.833], [2.474, 0.639, 0.586], [7.882, 10.196, 2.144], [8.856, 3.75, 0.943], [4.018, 8.654, 6.002], [8.931, 5.54, 3.819], [8.407, 11.099, 5.585], [6.071, 4.336, 2.07], [3.546, 5.421, 3.322], [2.935, 10.867, 8.883], [10.416, 8.869, 4.466]], "La": [[8.107, 6.914, 10.731], [8.216, 7.647, 7.19], [4.687, 6.507, 8.558], [0.12, 8.972, 7.969], [1.01, 6.142, 5.378], [10.787, 1.104, 2.738], [10.831, 9.529, 0.197], [11.257, 5.295, 9.127], [7.434, 3.844, 8.436], [10.698, 1.855, 9.654], [2.915, 3.95, 11.079], [3.216, 3.414, 7.177], [6.816, 2.557, 4.883], [2.795, 2.26, 3.578]], "O": [[6.839, 8.468, 1.082], [9.914, 2.074, 0.831], [10.303, 7.062, 3.429], [7.662, 10.814, 7.525], [3.108, 4.962, 8.992], [3.58, 10.205, 10.784], [0.848, 3.527, 10.143], [1.517, 8.689, 9.921], [3.905, 3.859, 2.071], [9.221, 4.572, 10.462], [8.913, 1.854, 5.863], [5.183, 4.891, 6.849], [7.937, 3.89, 3.13], [1.006, 10.773, 1.456], [6.18, 0.112, 5.457], [7.102, 6.653, 3.574], [8.125, 0.401, 3.553], [10.561, 7.677, 6.189], [3.776, 9.895, 4.423], [9.771, 3.643, 8.077], [2.894, 4.415, 4.923], [3.919, 1.167, 8.319], [2.727, 7.471, 6.821], [10.077, 10.548, 9.247], [1.654, 5.865, 3.043], [5.473, 4.513, 4.047], [6.408, 9.468, 3.432], [7.38, 5.345, 0.996], [8.614, 10.53, 0.292], [5.735, 7.682, 6.518], [10.28, 4.728, 5.014], [9.802, 7.391, 8.865], [10.235, 7.336, 0.432], [7.058, 6.167, 8.729], [7.949, 1.61, 9.775], [6.038, 11.02, 1.315], [0.313, 1.688, 7.363], [3.433, 0.078, 2.332], [10.497, 10.669, 5.646], [1.522, 0.507, 10.027], [6.135, 2.255, 7.14], [0.86, 4.481, 7.015], [8.495, 9.108, 5.239], [7.879, 5.555, 5.788], [6.898, 2.727, 1.086], [10.131, 4.892, 2.05], [0.313, 2.197, 4.704], [3.878, 8.679, 1.834], [1.268, 8.299, 1.618], [9.841, 9.771, 2.646], [5.188, 1.77, 3.532], [4.41, 9.908, 7.57], [5.933, 11.257, 9.727], [1.595, 2.163, 1.506], [1.183, 8.619, 4.384], [4.417, 7.091, 4.309], [1.764, 6.164, 0.222], [2.858, 1.524, 5.776], [7.114, 9.014, 9.73], [4.573, 7.786, 10.569], [4.03, 1.79, 0.029], [4.897, 6.069, 1.784], [1.315, 0.003, 3.927], [1.758, 10.453, 7.295], [5.66, 3.513, 9.935]]}}, "structure_relaxed_by_dft": {"cubic_cell_side_angstrom": 11.219, "positions_angstrom": {"Hf": [[1.128, 0.544, 5.869], [2.714, 7.945, 0.128], [2.194, 9.657, 2.961], [0.194, 6.424, 1.697], [5.944, 5.965, 5.367], [5.571, 9.528, 10.975], [5.184, 11.078, 3.355], [5.65, 7.725, 2.596], [5.585, 0.32, 7.423], [10.548, 3.124, 6.262], [8.071, 10.778, 9.481], [5.968, 1.805, 10.769], [2.468, 0.64, 0.576], [7.864, 10.152, 2.107], [8.812, 3.721, 0.954], [3.914, 8.611, 5.97], [8.884, 5.522, 3.812], [8.345, 11.063, 5.545], [6.024, 4.256, 2.074], [3.533, 5.414, 3.316], [2.864, 10.708, 8.869], [10.362, 8.841, 4.44]], "La": [[8.081, 6.868, 10.705], [8.137, 7.69, 7.206], [4.651, 6.5, 8.521], [0.139, 8.88, 7.887], [0.981, 6.102, 5.33], [10.729, 1.094, 2.744], [10.819, 9.535, 0.148], [0.044, 5.287, 9.104], [7.394, 3.845, 8.379], [10.621, 1.848, 9.613], [2.917, 3.937, 11.035], [3.191, 3.379, 7.171], [6.747, 2.583, 4.926], [2.773, 2.25, 3.563]], "O": [[6.84, 8.432, 1.085], [9.876, 2.039, 0.822], [10.259, 7.038, 3.41], [7.58, 10.711, 7.452], [3.061, 4.976, 8.956], [3.572, 10.147, 10.776], [0.879, 3.472, 10.079], [1.596, 8.67, 9.811], [3.865, 3.854, 2.063], [9.2, 4.548, 10.43], [8.853, 1.862, 5.864], [5.17, 4.851, 6.824], [7.896, 3.859, 3.139], [1.017, 10.722, 1.47], [6.113, 0.148, 5.418], [7.084, 6.65, 3.598], [8.059, 0.416, 3.524], [10.469, 7.634, 6.141], [3.789, 9.876, 4.404], [9.735, 3.616, 8.058], [2.866, 4.387, 4.899], [3.83, 1.086, 8.314], [2.632, 7.408, 6.798], [10.023, 10.48, 9.117], [1.652, 5.886, 3.022], [5.437, 4.524, 4.037], [6.396, 9.447, 3.405], [7.347, 5.302, 1.031], [8.583, 10.468, 0.242], [5.659, 7.664, 6.496], [10.229, 4.692, 4.991], [9.781, 7.345, 8.833], [10.186, 7.355, 0.433], [7.024, 6.159, 8.692], [7.911, 1.595, 9.703], [6.034, 10.999, 1.279], [0.36, 1.682, 7.342], [3.443, 0.097, 2.318], [10.446, 10.652, 5.586], [1.448, 0.415, 10.01], [6.049, 2.221, 7.175], [0.86, 4.454, 6.99], [8.446, 9.082, 5.185], [7.845, 5.535, 5.798], [6.903, 2.686, 1.068], [10.089, 4.875, 2.047], [0.339, 2.195, 4.693], [3.89, 8.65, 1.824], [1.282, 8.272, 1.599], [9.819, 9.753, 2.617], [5.219, 1.836, 3.441], [4.375, 9.784, 7.59], [5.906, 11.189, 9.662], [1.59, 2.163, 1.493], [1.197, 8.613, 4.396], [4.377, 7.093, 4.297], [1.72, 6.135, 0.191], [2.9, 1.484, 5.757], [7.089, 8.947, 9.653], [4.58, 7.734, 10.538], [4.02, 1.782, 0.006], [4.889, 6.038, 1.782], [1.345, 0.032, 3.904], [1.787, 10.337, 7.189], [5.637, 3.534, 9.933]]}}, "run_times": ["melt and quench on the learned potential PET-MAD-S 1.6 (with VASP's single points, to correct its pressure), 6 runs (101 atoms): 4,842 to 9,749 s each on 4 vCPUs (AMD EPYC, Intel Xeon).", "r²SCAN+rVV10 relaxation in VASP, 6 runs (101 atoms): 539 to 7,584 s each on 16 vCPUs (AMD EPYC, Intel Xeon).", "r²SCAN response to a field in VASP, 4 runs (101 atoms): 1,498 to 3,957 s each on 16 vCPUs (AMD EPYC, Intel Xeon).", "r²SCAN+rVV10 force constants in VASP, 4 runs (101 atoms): 1,097 to 2,203 s each on 16 vCPUs (AMD EPYC, Intel Xeon).", "r²SCAN+rVV10 elastic constants in VASP, 6 runs (101 atoms): 2,130 to 4,072 s each on 16 vCPUs (AMD EPYC, Intel Xeon).", "HSE06 levels in VASP, 4 runs (101 atoms): 458 to 897 s each on 16 vCPUs (AMD EPYC, Intel Xeon).", "r²SCAN optical spectrum in VASP, 4 runs (101 atoms): 696 to 892 s each on 16 vCPUs (AMD EPYC, Intel Xeon)."]}